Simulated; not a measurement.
{"formula": "Sr3Ge2B6O16", "space_group": "P-1", "property": "point defect", "of": {"defect": "N on O's site", "site": ["O", "2i", 0.2935, 0.9639, 0.6885]}, "method": {"name": "r²SCAN supercell at one k-point, searched from several starting structures in PBEsol, corrected for its size, and set against HSE06's band edges", "program": "VASP 6.6.1, with our DFT code for the band edges and the permittivity, and pydefect 0.10.1 for the correction", "known_error": "Twenty-four acceptors' levels were 0.26 eV from measured ones on average, and mostly too deep; formation energies were 0.5 eV off for Schottky and Frenkel pairs, nearly all in halides, and a like calculation of neutral oxygen vacancies was 0.8 eV off."}, "notes": ["The remaining notes are on the crystal's structure and ground state.", "The gap in r²SCAN is typically 20 to 30% too narrow, by our tests."], "caution": "Some of these results are doubtful; see the notes after them.", "structure": {"cell": {"a": 5.005, "b": 7.343, "c": 8.483, "alpha": 76.49, "beta": 77.2, "gamma": 89.74}, "sites": [["Sr", "1a", 0, 0, 0], ["Sr", "2i", 0.0967, 0.593, 0.7575], ["Ge", "2i", 0.2991, 0.1856, 0.553], ["B", "2i", 0.2707, 0.7422, 0.3042], ["B", "2i", 0.46, 0.3117, 0.9606], ["B", "2i", 0.4611, 0.0903, 0.2409], ["O", "2i", 0.0293, 0.3074, 0.6406], ["O", "2i", 0.1869, 0.3216, 0.9883], ["O", "2i", 0.266, 0.1827, 0.3535], ["O", "2i", 0.2935, 0.9639, 0.6885], ["O", "2i", 0.3312, 0.9347, 0.2043], ["O", "2i", 0.3748, 0.6112, 0.1974], ["O", "2i", 0.3871, 0.704, 0.454], ["O", "2i", 0.409, 0.7719, 0.9147]], "relaxed_in": "r²SCAN", "starting_structure": "a measured one from the Crystallography Open Database"}, "values": {"host_band_gap_eV": 6.61, "stable_charges": [1, 0, -1], "transition_levels": [{"charges": "+1/0", "above_valence_band_eV": 1.25, "below_conduction_band_eV": 5.36}, {"charges": "0/-1", "above_valence_band_eV": 2.47, "below_conduction_band_eV": 4.14}], "formation_energy_with_fermi_level_at_valence_band_top_eV": {"+1": 1.75, "0": 3.0, "-1": 5.47}, "formation_energy_with_fermi_level_in_mid_gap_eV": 2.16, "growth_for_these_energies": {"favours_the_defect": "most", "chemical_potentials_from_elements_at_0_K_eV": {"N": -1.03, "O": -2.87}, "in_equilibrium_with": ["elemental Ge", "N₂ gas at 1000 K and 1 bar", "solid SrB₂O₄ from the Materials Project"]}, "unpaired_electrons": {"+1": 0, "0": 1, "-1": 0}, "capture_of_a_carrier": {"charge_before": 0, "captures": "electron", "zero_phonon_line_eV": 4.14, "relaxation_energy_eV": 1.25, "mean_phonon_energy_meV": 87, "huang_rhys_factor": null, "classical_barrier_to_nonradiative_capture_eV": 1.66, "emission_peak_if_radiative_eV": 2.89, "emission_width_at_300_K_eV": 0.8}}, "ground_state": {"method": "r²SCAN", "program": "our DFT code", "energy_above_hull_meV_per_atom": 0, "magnetic_order": "none"}, "notes_on_the_results": {"notes": ["Charges from +1 to −1 were calculated, in a supercell of 108 atoms whose images lie 10.2 Å apart. There, at one mean-value k-point, away from Γ, VASP relaxed twelve defect structures with PBEsol, and then, with r²SCAN, the best at each charge that the defect held. A relaxation stops, often at its first step in the second functional, once it is predicted to gain under 4 meV more in the first or 8 meV in the second, and that gain is counted. One that runs out of steps may have up to 50 meV left. The size correction (after Kumagai and Oba) uses a static permittivity of 7.4 to 9.2 by axis. Of three sites it is on the one that is lowest at a charge of −1, by 0.72 and 1.45 eV in PBEsol. Its other charges were started only there, and on another site its levels may differ. Of the eight sites that O has, only three were calculated.", "Aligned by the mean electrostatic potential, HSE06's valence-band top lies 0.87 eV below r²SCAN's, and its conduction-band bottom 0.36 eV above r²SCAN's, whose gap is 5.38 eV with the supercell's settings. Unless it is said below, a deep level stays put while those edges move, so its depth changes by that edge's shift.", "At a charge of −1, it has 1 B at 1.52 Å and 2 Ge at 1.78 to 2.13 Å, where O had 1 B at 1.50 Å and 1 Ge at 1.76 Å, and lies 0.6 Å off the site. At a charge of 0, with one unpaired electron and 72% of the atoms' spin on one N, it has 1 B at 1.53 Å and 1 Ge at 1.83 Å, where O had 1 B at 1.50 Å and 1 Ge at 1.76 Å. At a charge of +1, it has 1 B at 1.50 Å, 1 O at 1.57 Å and 1 Ge at 1.86 Å, where O had 1 B at 1.50 Å and 1 Ge at 1.76 Å, and lies 0.5 Å off the site.", "At a charge of 0 the defect can capture an electron from the conduction-band bottom, which frees 4.14 eV. The atoms then move, by 4.6 amu^½ Å in mass-weighted distance, and give 1.25 eV to phonons, so the emission peaks at 2.89 eV. Of that relaxation, 0.45 eV is the correction for the cell's size, mostly for the ions' polarisation beyond it. The motion and its forces are only those within the cell. By the forces that set off that motion, the phonons' mean energy is 87 meV, and so the Huang–Rhys factor is 14. That makes the band 0.78 eV wide at half its height in the cold, and 0.80 eV at 300 K. The two states' parabolas cross 1.7 eV up, which is the classical barrier to capture without light. Any error in HSE06's gap passes into these energies. Stiff modes rule the phonons' mean energy, and far softer ones the atoms' motion, so that Huang–Rhys factor can't be trusted. The electron is taken from its band's edge, though by this method it first traps itself in this crystal, by 1.33 eV, which would lower the zero-phonon line by as much. In our tests in GaN, this method's emission peaks were 0.15 to 0.9 eV too low.", "N₂ and O₂ are taken as no richer than at 1000 K and 1 bar, and all else is at 0 K. With the Fermi level less than 1.14 eV below the conduction-band bottom its energy is below zero, so it would form until it had pushed the Fermi level back.", "Only the nearest neighbours are listed, so longer bonds may be left out. HSE06 often makes so wide a gap too narrow, by a few tenths of an eV or, in the widest, by over 2 eV, so levels may lie further from one edge or both than is given, and one just inside the true gap may be missed. The edges' error also passes into the formation energies of charged states, and of those with a shallow or localised carrier."]}, "run_times": {"this_property": ["Our DFT code, r²SCAN single point (27 atoms, 36 k-points): 20 s on 4 vCPUs (Intel Xeon).", "Our DFT code, HSE06 single point with band energies (27 atoms, 24 k-points, bands at 1 k-point): 2.9 min on 16 vCPUs (Intel Xeon).", "Our DFT code, r²SCAN single point with band energies (27 atoms, 72 k-points, bands at 4 k-points): 16 s on 16 vCPUs (Intel Xeon).", "Our DFT code, r²SCAN DFPT Γ-point phonons, permittivity and Born charges with their ground state (27 atoms, 36 k-points, further k-points of its own for the field's response): 73 s on 16 vCPUs (AMD EPYC).", "pydefect, finite-size charge corrections, 13 runs: 2 to 3 s each on 4 vCPUs (Intel Xeon), summing to 32 s.", "Its runs, timed or not, include those on the perfect crystal, and any on an element, but not those behind its hull of competing phases."]}}